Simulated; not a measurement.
{"film": "amorphous In–Ga–Zn oxide (In:Ga:Zn = 1:2:1)", "defect": "one H in an oxygen vacancy", "method": "Plane-wave PAW DFT in VASP 6.6.1, with the potentials In_d, Ga_d_GW, Zn, O and H, at 450 eV, in a periodic amorphous cell of about 72 metal atoms, made self-consistent at the one k-point (¼, ¼, ¼). Each run begins with a rough one in PBEsol, which in a charged cell gives a BRMIX warning, as it starts from neutral atoms. Every run is a single point at a structure that r²SCAN relaxed in our DFT code, in a cell that a learned potential had quenched. A defect's structure is a minimum from a search about one site. It needn't be the lowest there, nor its charge the stable one. The cell has one defect for about 100 O, and a uniform background cancels any charge. Its O are matched to the perfect film's by the least movement, which also names any vacant site, and a distance from the defect is from the nearest of that site and its H. r²SCAN and LAK are meta-GGAs, and HSE06 is a screened hybrid. A shift is a core electron's binding energy, as XPS sees it, less its element's mean in the perfect cell. An initial-state shift has no hole, and is that of the depth of r²SCAN's 1s level, for the metals too. A shift with the hole comes from the cost in total energy of taking an electron from one atom's O 1s, In 3d, Ga 2p or Zn 2p shell and out of the cell, while the valence electrons relax, without spin, and the atoms and the other core electrons are held. That cost less the 1s level's depth is set against its mean over eight O, or two atoms of that metal, drawn at random from the perfect cell, and the difference is added to the initial-state shift. A defect's cell is aligned with the perfect one on the levels of the half of the atoms that lie furthest from the defect. The atoms described are any hydroxyl's O, the nearest metal to any H on metal and, where electrons are trapped, the nearby metal or pair of metals whose spheres gain most s electrons in r²SCAN. Beside an H, those must also match the metals that hold the electrons in our DFT code. If that leaves no O or no metal, the most changed one is added, which is that within 4 Å whose 1s level the defect moves most, up or down. In, Ga and Zn count as bonded to O within 2.65, 2.35 and 2.5 Å, and to H within 2.45, 2.2 and 2.25, and H to O within 1.3.", "film's_making": "The film is modelled by 8 cubic, periodic and stoichiometric cells of 171 atoms, with no surface and no hydrogen of their own. A learned potential cooled each from a melt, at 10 K/ps from 1,900 to 700 K, at no pressure. r²SCAN relaxed the cells to zero pressure, though a cube keeps a shear stress of about 1 GPa, and aged them: it put a vacancy (neutral, and +2) or a proton at each O, or a hydride beside each metal atom, relaxed, undid that and relaxed again, and kept any form that was over 0.04 eV lower with no O–O or metal–metal bond. A wider search can still find lower ones. A sputtered or ALD film isn't made so, and its structure may differ.", "known_errors": "An initial-state shift can have the wrong sign beside a defect: in our first 450 or so defects, r²SCAN's hole added 0.4 to 1.0 eV at a hydroxyl, and took 0.3 to 1.0 eV from a metal with trapped electrons, 0.2 ± 0.1 from a hydride's metal and 0.1 ± 0.2 from an O beside a vacancy. Beside a charged defect that was alone, with no free carriers, the shifts would be roughly 0.2 eV higher for each positive charge and lower for each negative one, which can be 100% of them, and that isn't added. The few drawn atoms leave the zero of the shifts with a hole unsure by about 0.04 eV, or 8% of a shift of 0.5 eV. In five defects' cells, a cutoff of 600 eV or four k-points moved r²SCAN's shifts by at most 0.01 eV, or 2% of their mean size. Between gases, such shifts were within about 5% of those of PySCF with all electrons, though each metal had only two or three gases. No larger cell was tried, and no second code has repeated a film.", "lab_check": "Against hydroxyls' measured O 1s shifts in eight crystalline hydroxides and oxyhydroxides, r²SCAN's were 14% (0.16 eV) off on average, mostly too small, which passes our bar of 25%. LAK's and HSE06's were 12% off. In amorphous InGaZnO₄, ZnGa₂O₄ and ZnAl₂O₄, seven separations of O 1s from a metal's line, less the same in that metal's own oxide, were 92% (0.23 eV) off in r²SCAN, which misses that bar, though the sources themselves scatter by 0.1 to 0.3 eV. The shifts of metal–metal bonds in GaSe and InSe had the right sign and were 33% too small, but are too few for a test. No shift at a vacancy or a hydride was checked.", "series": "XPS shifts: single H atoms in oxygen vacancies in amorphous In–Ga–Zn oxide (In:Ga:Zn = 1:2:1)", "cell": {"name": "cell 1, site 132", "atoms_with_no_defect": "In18 Ga36 Zn18 O99", "side_Å": 12.86, "film's_density_g/cm³": 5.66}, "charge": "−1", "hydrogen_is": "H on metal", "metals_about_the_vacant_site_in_the_perfect_film": "InGa2Zn", "atoms_within_4_Å_of_the_defect_or_described_below,_by_their_numbers_in_this_cell,_xyz_in_Å": "the vacant site: 0.93 0.90 -0.68; H 170: 0.00 0.00 0.00; Ga 25: -0.96 1.16 0.27; Ga 20: 2.42 0.59 -0.18; In 4: 1.09 0.27 -2.31; O 100: 2.06 1.50 1.39; O 72: -0.70 2.76 -0.58; O 142: -0.16 -0.79 2.42; Zn 63: 0.98 3.28 -1.65; O 127: 0.48 -1.78 -1.83; O 113: -2.61 0.43 -0.37; O 163: 2.75 -1.26 -0.07; O 116: -1.05 1.77 2.04; O 143: -0.92 0.42 -2.97; O 90: 1.05 2.30 -3.36; Ga 29: -0.39 -2.48 1.80; Zn 56: 1.45 0.45 2.82; Ga 46: -2.46 -0.14 -2.15; O 74: 2.91 3.54 -1.31; O 158: 4.26 1.22 -0.13; Ga 18: 1.10 -3.16 -0.83; O 102: 2.69 -0.85 -3.21; O 87: -1.83 -2.94 0.78; O 136: 1.09 -3.24 0.96; Ga 43: -1.35 0.33 3.37; Zn 60: 3.70 2.49 1.36; Zn 55: 2.80 -2.34 1.55; O 117: -2.36 -1.95 -2.55", "about_this_form": ["Its H is bonded as at charge +1, and metals nearby trap the two further electrons. Except in Ga-rich films with no In, such forms nearly always lie over their site's form at +1 in HSE06, even with the Fermi level at the conduction edge."], "atoms": [{"line": "O 1s of atom 142", "is": "the most changed O within 4 Å", "neighbours_(and_how_many_O_each_metal_has)": "Ga at 1.81 Å (4 O), Ga at 1.89 Å (5 O), Zn at 2.07 Å (5 O), Zn at 2.43 Å (5 O)", "from_the_defect_Å": 2.55, "in_the_perfect_film": "Ga at 1.84 Å (4 O), Ga at 2.10 Å (5 O), Ga at 2.17 Å (5 O), Zn at 2.31 Å (5 O)", "moved_from_there_Å": 0.79, "initial-state_shift_in_r²SCAN_eV": -0.75, "of_which_the_change_from_the_perfect_film_eV": -0.53, "shift_with_the_hole_eV": {"r²SCAN": -0.71, "LAK": -0.76, "HSE06": -0.75}}, {"line": "Ga 2p of atom 25", "is": "the nearest metal to an H on metal", "neighbours": "O at 1.83, 1.87 and 1.91 Å; H at 1.53 Å; nearest metal Ga at 3.13 Å", "from_the_defect_Å": 1.53, "in_the_perfect_film": "O at 1.87, 1.88, 1.92, 1.93 and 2.17 Å; nearest metal Ga at 3.00 Å", "moved_from_there_Å": 0.24, "initial-state_shift_in_r²SCAN_eV": -0.43, "of_which_the_change_from_the_perfect_film_eV": -0.33, "shift_with_the_hole_eV": {"r²SCAN": -0.6, "LAK": -0.62, "HSE06": -0.68}}, {"line": "In 3d of atom 4", "is": "a metal with a share of the trapped electrons", "neighbours": "O at 2.12, 2.15, 2.19 and 2.29 Å; nearest metal Ga at 2.53 Å", "from_the_defect_Å": 1.76, "in_the_perfect_film": "O at 2.06, 2.07, 2.10, 2.12 and 2.23 Å; nearest metal Zn at 2.88 Å", "moved_from_there_Å": 0.41, "s_electrons_gained_in_r²SCAN": 0.1, "initial-state_shift_in_r²SCAN_eV": -0.4, "of_which_the_change_from_the_perfect_film_eV": -0.01, "shift_with_the_hole_eV": {"r²SCAN": -0.86, "LAK": -0.89, "HSE06": -0.93}}, {"line": "Ga 2p of atom 20", "is": "a metal with a share of the trapped electrons", "neighbours": "O at 1.85, 1.88 and 1.95 Å; nearest metal In at 2.53 Å", "from_the_defect_Å": 1.6, "in_the_perfect_film": "O at 1.81, 1.82, 1.84 and 1.91 Å; nearest metal Zn at 2.74 Å", "moved_from_there_Å": 0.46, "s_electrons_gained_in_r²SCAN": 0.1, "initial-state_shift_in_r²SCAN_eV": -0.38, "of_which_the_change_from_the_perfect_film_eV": -0.31, "shift_with_the_hole_eV": {"r²SCAN": -0.93, "LAK": -0.99, "HSE06": -1.0}}], "other_atoms_within_4_Å": {"columns": "the atom (and its neighbours), its distance from the defect in Å, its initial-state shift in r²SCAN, and the change in that from the perfect film, in eV", "rows": ["O 100 (GaZn2) 2.43 -0.42 -0.05", "O 72 (Ga2Zn) 2.47 -0.47 0.47", "Zn 63 (4 O, was 5 O) 2.58 0.12 0.26", "O 127 (In2Ga) 2.60 -0.70 -0.12", "O 113 (InGa2) 2.67 0.15 -0.17", "O 163 (InGaZn) 2.89 -0.48 -0.43", "O 116 (Ga3) 2.89 -0.12 0.01", "O 143 (InGaZn) 2.98 -0.64 -0.15", "O 90 (InZn3) 3.04 -0.40 -0.28", "Ga 29 (4 O) 3.08 -0.47 -0.16", "Zn 56 (5 O) 3.20 -0.37 -0.24", "Ga 46 (4 O) 3.28 -0.13 0.02", "O 74 (InGaZn) 3.37 -0.33 -0.10", "O 158 (InGa2Zn) 3.39 0.10 -0.32", "Ga 18 (4 O) 3.44 -0.22 -0.11", "O 102 (In3) 3.55 -0.58 -0.44", "O 87 (InGaZn) 3.55 -0.29 0.16", "O 136 (Ga2Zn, was Ga2Zn2) 3.55 -0.19 -0.20", "Ga 43 (5 O) 3.65 -0.39 -0.18", "Zn 60 (4 O) 3.78 0.26 -0.06", "Zn 55 (4 O) 3.97 -0.63 -0.30", "O 117 (InGa2) 3.98 0.00 0.19"]}, "initial-state_shifts_in_r²SCAN_of_the_cell's_98_O": {"mean_change_from_the_perfect_film_of_the_15_within_4_Å_eV": -0.13, "greatest_eV": {"here": 1.04, "at_the_same_sites_in_the_perfect_film": 0.75}, "number_over_+0.8_eV": {"here": 1, "at_the_same_sites_in_the_perfect_film": 0}}, "rough_addition_to_the_shifts_beside_the_defect_if_it_were_alone,_with_no_background_or_free_carriers,_as_a_point_charge_in_the_film's_calculated_static_permittivity_eV": -0.21, "mean_seconds_for_one_hole_on_16_vCPUs,_with_the_last_two_starting_from_r²SCAN's_orbitals": {"the start in PBEsol": 280, "r²SCAN": 453, "LAK": 529, "HSE06": 2829}, "run_times": ["r²SCAN ground state, with core levels and field gradients, in VASP, 2 runs (171 atoms): 694 s each on 16 vCPUs (AMD EPYC).", "single points with a core hole in r²SCAN, then LAK, then HSE06, in VASP, 4 runs (171 atoms): 3,646 to 4,813 s each on 16 vCPUs (AMD EPYC, Intel Xeon).", "LAK ground state, with core levels and field gradients, in VASP (171 atoms): 999 s on 16 vCPUs (AMD EPYC).", "HSE06 ground state, with core levels and field gradients, in VASP (171 atoms): 2,961 s on 16 vCPUs (Intel Xeon)."]}